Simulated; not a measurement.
{"formula": "Pb(OH)I", "space_group": "Pnma", "property": "point defect", "of": {"defect": "Pb vacancy"}, "method": {"name": "HSE06 supercell at one k-point, with the atoms held where r²SCAN left them after a search in PBEsol, and corrected for its size", "program": "VASP 6.6.1, with our DFT code for the band gap and the permittivities, and pydefect 0.10.1 for the correction", "known_error": "This sort of defect wasn't checked systematically, but donors' levels deeper than 0.1 eV were 0.3 eV from measured ones on average, and anion vacancies' 0.5 eV; it binds localised holes less deeply than our study in r²SCAN, by up to 2 eV in the widest gaps."}, "notes": ["Charges from +4 to −4 were calculated, in a supercell of 64 atoms whose images lie 11.6 Å apart. There, at one mean-value k-point, away from Γ, VASP relaxed 33 defect structures with PBEsol, and then, with r²SCAN, the best at each charge that the defect held. A relaxation stops, often at its first step in the second functional, once it is predicted to gain under 4 meV more in the first or 8 meV in the second, and that gain is counted. One that runs out of steps may have up to 50 meV left. The size correction (after Kumagai and Oba) uses a static permittivity of 16 to 40 by axis.", "In such a compound of Pb, HSE06's gap may be too wide as well as too narrow, and the levels' depths err with it.", "The remaining notes are on the crystal's structure and ground state.", "The gap in r²SCAN is typically 20 to 30% too narrow, by our tests.", "With spin–orbit coupling a gap in r²SCAN is usually too narrow, so it needn't be nearer the real one than the gap without."], "caution": "Some of these results are doubtful; see the notes after them.", "values": {"host_band_gap_eV": 3.68, "stable_charges": null, "transition_levels": [{"charges": "+2/0", "above_valence_band_eV": null, "below_conduction_band_eV": null}, {"charges": "0/-2", "above_valence_band_eV": null, "below_conduction_band_eV": null}]}, "structure": {"cell": {"a": 7.913, "b": 4.233, "c": 10.558}, "sites": [["Pb", "4c", 0.1803, 0.25, 0.0794], ["O", "4c", 0.3858, 0.25, 0.4656], ["H", "4c", 0.3145, 0.25, 0.3911], ["I", "4c", 0.4483, 0.25, 0.819]], "relaxed_in": "r²SCAN", "starting_structure": "a calculated one from the Materials Project"}, "ground_state": {"method": "r²SCAN", "program": "our DFT code", "energy_above_hull_meV_per_atom": 0, "magnetic_order": "none"}, "notes_on_the_results": {"notes": ["VASP then ran HSE06 on five of the defect's structures and on the perfect cell, with the atoms held. Those are the states that were stable in r²SCAN or might become so, and the hybrid hasn't tested any other charge. The valence-band top is the perfect cell's highest level, moved by r²SCAN's step from its k-point to the true top, and the gap of 3.7 eV is HSE06's by our DFT code. These values leave out spin–orbit coupling, which narrows the ground state's gap by 0.61 eV.", "As the Fermi level rises through the gap, the defect's charge seems to go from +2 to 0, then −2. (+2/0) isn't settled, and came out 0.45 eV above the valence-band top and 3.24 eV below the conduction-band bottom. It takes more than one electron at once (negative U), and there the charge +1 lies 0.36 eV higher. (0/−2) isn't settled: at a charge of −1, the study in r²SCAN, with self-interaction taken out, traps its hole, and the hybrid binds it less than that study does, and by under 0.6 eV if at all, on a structure from that study. Whatever that state's energy, the charges 0 and −2 cross 0.75 eV above the valence-band top and 2.93 eV below the conduction-band bottom. The charge of 0 may not be stable at all, since the state at a charge of −1 may lie lower.", "Counting from the valence-band top, the study from r²SCAN's energies, in the same gap, has (+2/0) at 0.45 eV; (0/−1) unsettled at 0.58 eV; (−1/−2) at 0.83 eV. That study's energy at a charge of −1 isn't plain r²SCAN's, whose self-interaction tends to spread a carrier. The trapped hole's energy is taken from its orbital, as calculated in the same structure without that carrier.", "At a charge of −2, its 3 nearest O (at first 2.38 to 2.49 Å away) move about 0.25 Å outwards. At a charge of 0, one I atom nearby moves 2.4 Å towards the site, and then has 1 H at 2.32 Å. At a charge of +2, one I atom nearby moves 3.1 Å, into the empty site, and then has 2 O at 2.02 to 2.06 Å and 1 H at 2.44 Å.", "With self-interaction taken out, the study in r²SCAN traps a hole 0.83 eV from the valence-band top, at a charge of −1. Methods can differ by half an eV or more on such a carrier, even on one structure.", "At a charge of +4 and +1 at least one starting structure didn't settle, or rearranged the whole cell, and is left out. At the higher charges, the vacancy's holes can bond the anions around it in many ways. So further starting structures brought those anions together, or moved one towards the empty site. The most promising new structures, if any, were also relaxed in r²SCAN, and count where it finds them clearly lower. A still lower one isn't ruled out.", "These further numbers aren't settled. A state at a charge of −1 isn't counted, since a carrier is bound less than in r²SCAN with its self-interaction taken out. If it is counted, then by HSE06's own states, at +2, +1, 0, −1 and −2, the metastable (−1/−2) lies 0.49 eV above the valence-band top.", "At a charge of +2 it has in effect become I on Pb's site beside a vacancy of I. No barrier to that change was calculated, so a plain vacancy may persist, with other levels. Only the nearest neighbours are listed, so longer bonds may be left out."]}, "run_times": {"this_property": ["Our DFT code, r²SCAN single point, 2 runs (16 atoms): 11 s (36 k-points) and 21 s (120 k-points) on 4 vCPUs (AMD EPYC).", "Our DFT code, HSE06 single point with band energies (16 atoms, 20 k-points, bands at 7 k-points): 1.8 min on 16 vCPUs (AMD EPYC).", "Our DFT code, r²SCAN single point with band energies (16 atoms, 72 k-points, bands at 4 k-points): 24 s on 4 vCPUs (Intel Xeon).", "Our DFT code, r²SCAN DFPT Γ-point phonons, permittivity and Born charges with their ground state (16 atoms, 36 k-points, further k-points of its own for the field's response): 91 s on 16 vCPUs (Intel Xeon).", "Our DFT code, r²SCAN DFPT Γ-point phonons with their ground state (16 atoms, 120 k-points): 77 s on 16 vCPUs (Intel Xeon).", "pydefect, finite-size charge corrections, 59 runs: 1 to 6 s each on 4 vCPUs, summing to 2.7 min.", "Its runs, timed or not, include those on the perfect crystal, and the semilocal search for the defect's structures."]}}